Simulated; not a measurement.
{"formula": "Nb3Mo13", "space_group": "Pm-3m", "property": "orbital make-up of the electronic states", "method": {"name": "r²SCAN, with Löwdin's projections of the states", "program": "our DFT code", "known_error": "In our tests on 61 crystals, our DFT code and VASP agreed within 0.05 eV on a centre and 1 point on a share nine times in ten, but another choice of orbitals often changes a share by 10 to 60% of itself, and typically moves a centre by 0.1 eV, or by 0.3 for an early metal's d and 0.7 for a metal's p."}, "notes": ["Our DFT code projects the states on free atoms' orbitals, made orthogonal by Löwdin's method, and our own script averages over energy, so counts and shares are approximate.", "A shell's centre is the mean energy of the middle 80% of its filled states, over all its element's atoms, and its marks are the means around their 10% and 90% points. Its count includes its share of the bonds, so a formally empty shell has one too.", "Energies are from the Fermi level, and states are counted down to −17 eV. A shell may have gaps between its marks, so its centre is a mean and needn't be a level. Weight in a distant band can pull a mark far out, and the centre too.", "Densities of states are of both spins, and are converged to about 5%, except beside narrow peaks and in dips. Those at the Fermi level are averaged over about 0.1 eV, so beside a steep edge they take in its tail.", "The rest of the states lies in shells that aren't named, such as most elements' outer s, or in no orbital, as between the atoms. Most metals' empty p shells aren't projected on, so their neighbours' counts and shares take in part of that weight."], "structure": {"cell": {"a": 6.349}, "sites": [["Nb", "3c", 0, 0.5, 0.5], ["Mo", "1a", 0, 0, 0], ["Mo", "1b", 0.5, 0.5, 0.5], ["Mo", "3d", 0.5, 0, 0], ["Mo", "8g", 0.2487, 0.2487, 0.2487]], "relaxed_in": "r²SCAN", "starting_structure": "a calculated one from the Open Quantum Materials Database"}, "values": {"filled_shells": {"Nb 4d": {"electrons_per_atom": 4.2, "centre_eV": -2.54, "lower_mark_eV": -4.4, "upper_mark_eV": -0.9}, "Mo 4d": {"electrons_per_atom": 5.2, "centre_eV": -2.65, "lower_mark_eV": -4.4, "upper_mark_eV": -0.9}}, "states_at_the_fermi_level_per_eV_per_atom": 0.52, "mean_states_per_eV_per_atom_in_ranges_from_the_fermi_level": {"−1.5 to 0 eV": 0.91, "−0.3 to 0 eV": 0.49, "0 to 0.3 eV": 0.46, "0 to 1.5 eV": 0.76}, "shares_at_the_fermi_level_percent": {"Mo 4d": 73, "Nb 4d": 11, "the rest": 15}, "states_at_the_fermi_level_per_eV_per_atom_of_its_element": {"Nb 4d": 0.31, "Mo 4d": 0.47}}, "ground_state": {"method": "r²SCAN", "program": "our DFT code", "energy_above_hull_meV_per_atom": 0, "magnetic_order": "none"}, "notes_on_the_results": {"notes": ["Within 1.5 eV of the Fermi level the density of states, per eV and atom and averaged over about 0.1 eV, is highest (1.78) at −1.40 eV. It stays above half of that from −2.08 to −0.93 eV, which reaches beyond those 1.5 eV. Within 1.5 eV of the Fermi level it is lowest (0.44) at +0.10 eV."]}, "run_times": {"this_property": ["Our DFT code, r²SCAN single point with density of states (16 atoms, 6×6×6 k-mesh, 11×11×11 k-mesh for the density of states): 11 s on 16 vCPUs (AMD EPYC)."]}}